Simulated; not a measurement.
{"formula": "Tl2VBr2Cl4", "space_group": "Immm", "property": "effective masses", "method": {"name": "r²SCAN+U+rVV10 without spin–orbit coupling or phonons, as the bare bands' conductivity masses, averaged over each edge's carriers at 300 K", "program": "The DFT code and BoltzTraP2 26.3.1"}, "notes": ["A carrier's mass is the harmonic mean over directions.", "The distance to the next band is the least at one k-point, among the states within 0.1 eV of the edge.", "The moments are held in their order, which a real crystal may have lost at 300 K. Another order, even of nearly the same energy, can halve or double a heavy mass.", "These masses can depend strongly on the U, and with the same U two codes differed by a quarter in one of our tests. Real carriers in such a crystal may hop as small polarons, which are left out.", "The remaining notes are on the crystal's structure and ground state.", "In our tests on five chlorides and bromides, the gap in r²SCAN with a U was up to 1.5 eV too narrow.", "r²SCAN+U+rVV10 can choose the wrong magnetic order, or give one to a crystal that really has none.", "A U can give moments to a compound with one d electron that really has none, as it does the metal SrVO₃, and VO₂, whose ions really pair."], "caution": "Some of these results are doubtful; see the notes after them.", "structure": {"cell": {"a": 6.837, "b": 6.849, "c": 10.172}, "sites": [["Tl", "4i", 0, 0, 0.2461], ["V", "2b", 0, 0.5, 0.5], ["Br", "4j", 0.5, 0, 0.2465], ["Cl", "8n", 0.2612, 0.2357, 0]], "relaxed_in": "r²SCAN+U+rVV10 (U = 1 eV on V)", "starting_structure": "a calculated one from the Alexandria database"}, "values": {"electron_mass_mₑ": 3.2, "electron_masses_by_direction_mₑ": {"along b": 1.8, "along a": 2.8, "along c": 45}, "electron_density_of_states_mass_mₑ": 3.6, "effective_density_of_conduction_states_at_300_K_per_cm3": 1.7e+20, "distance_to_the_next_conduction_band_of_its_spin_eV": 0.0, "hole_mass_mₑ": 1.3, "hole_masses_by_direction_mₑ": {"along b": 0.57, "along a": 2.1, "along c": 34}, "hole_density_of_states_mass_mₑ": 2.0, "effective_density_of_valence_states_at_300_K_per_cm3": 7.1e+19, "distance_to_the_next_valence_band_of_its_spin_eV": 0.1}, "ground_state": {"method": "r²SCAN+U+rVV10", "program": "dft", "energy_above_hull_meV_per_atom": 27, "magnetic_order": "antiferromagnetic"}, "notes_on_the_results": {"notes": ["The gap of these bands, 0.76 eV, is well under HSE06's, 1.62, but HSE06 can overstate the gaps of such compounds, so either may be the nearer.", "The magnetic cell is twice as large as the crystal's primitive cell. That folds the bands, so the next band can be the same one, brought from another wavevector.", "The remaining notes are on the crystal's structure and ground state.", "The crystal's structure is within 0.1 Å of space group I4/mmm.", "The crystal's relaxation began in space group C2/m with 9 atoms in the primitive cell, and ended within 0.03 Å of the higher symmetry of space group Immm."], "on_the_method": {"known_error": "We have no test on magnets or on bands as narrow as its electrons', whose masses depend strongly on the functional and the U, and whose real carriers often hop as small polarons."}}, "run_times": {"this_property": ["r²SCAN+U+rVV10 single point with band energies, 5 runs (18 atoms, 90 k-points, spin-polarised): from 44 s (bands at 320 k-points) to 2.1 min (bands at 276 k-points) on 16 vCPUs, summing to 6.5 min.", "BoltzTraP2, band interpolation and Boltzmann transport (18 atoms, 14 bands, 527 irreducible k-points): 6 s on 4 vCPUs (AMD EPYC).", "Together these used 1.7 vCPU-hours."]}}